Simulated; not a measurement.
{"formula": "C6H8KN5O2", "space_group": "C2/c", "property": "effective masses", "method": {"name": "r²SCAN+rVV10 without spin–orbit coupling or phonons, as the bare bands' conductivity masses, averaged over each edge's carriers at 300 K", "program": "The DFT code and BoltzTraP2 26.3.1"}, "notes": ["A carrier's mass is the harmonic mean over directions.", "The distance to the next band is the least at one k-point, among the states within 0.1 eV of the edge.", "A density-of-states mass gives the effective density of states at 300 K, and can lie under the conductivity mass where a band isn't parabolic.", "Values are capped at 50 mₑ. A heavier mass is only rough, and the interpolation's noise can make it far too light.", "Coordinates of k are in the reciprocal axes of the conventional cell.", "The remaining notes are on the crystal's structure and ground state.", "The gap in r²SCAN+rVV10 is typically 20 to 30% too narrow, by our tests."], "caution": "Some of these results are doubtful; see the notes after them.", "structure": {"cell": {"a": 12.009, "b": 12.257, "c": 7.041, "beta": 116.21}, "sites": [["K", "4a", 0, 0, 0], ["C", "4e", 0, 0.413, 0.25], ["C", "4e", 0, 0.5316, 0.25], ["C", "8f", 0.101, 0.2415, 0.2762], ["C", "8f", 0.1059, 0.3544, 0.2785], ["O", "8f", 0.1576, 0.0925, 0.8668], ["N", "4e", 0, 0.1845, 0.25], ["N", "8f", 0.0605, 0.3041, 0.7835], ["N", "8f", 0.1015, 0.4062, 0.8061], ["H", "8f", 0.1361, 0.1705, 0.8458], ["H", "8f", 0.1819, 0.1943, 0.2952], ["H", "8f", 0.1898, 0.3958, 0.2974], ["H", "8f", 0.2411, 0.0889, 0.9857]], "relaxed_in": "r²SCAN+rVV10", "starting_structure": "a measured one from the Crystallography Open Database"}, "values": {"electron_mass_mₑ": 9.7, "electron_masses_by_direction_mₑ": {"at 11° from the normal to the bc plane": 4.1, "along b": 21, "at 11° from c": "over 50"}, "electron_density_of_states_mass_mₑ": 11, "effective_density_of_conduction_states_at_300_K_per_cm3": 9.6e+20, "conduction_bottom_at": "Γ", "distance_to_the_next_conduction_band_eV": 0.0, "hole_mass_mₑ": 16, "hole_masses_by_direction_mₑ": {"along c": 7.8, "along b": 22, "normal to the bc plane": "over 50"}, "hole_density_of_states_mass_mₑ": 13, "effective_density_of_valence_states_at_300_K_per_cm3": 1.2e+21, "valence_top_at": "zone-boundary point k = (0.5, 0.5, 0)", "distance_to_the_next_valence_band_eV": 0.0}, "ground_state": {"method": "r²SCAN+rVV10", "program": "dft", "energy_above_hull_meV_per_atom": 199, "magnetic_order": "none"}, "notes_on_the_results": {"notes": ["Electrons, whose edge lies at Γ: 4.07 mₑ at 11° from the normal to the bc plane, 20.8 along b and 67 at 11° from c, with a harmonic mean of 9.71. Their density-of-states mass, with all bands and valleys, is 11.4 mₑ. At the edge's own wavevector, the next band lies 0.30 eV higher. Among the states within 0.1 eV of the edge, that vertical distance falls to zero.", "Holes, whose edge lies at the zone-boundary point k = (0.5, 0.5, 0): 7.77 mₑ along c, 22.5 along b and 100 normal to the bc plane, with a harmonic mean of 16.4. Their density-of-states mass, with all bands and valleys, is 12.9 mₑ. At the edge's own wavevector, the next band lies 0.16 eV lower. Among the states within 0.1 eV of the edge, that vertical distance falls to zero.", "The remaining notes are on the crystal's structure and ground state.", "Its volume ends 6% smaller than in the measured structure from which it began. The calculation leaves out thermal and zero-point expansion."], "on_the_method": {"known_error": "We have no test on bands as narrow as its electrons' and holes', whose masses depend strongly on the functional, and whose real carriers often hop as small polarons."}}, "run_times": {"this_property": ["r²SCAN+rVV10 single point with band energies, 6 runs (44 atoms, 24 k-points): from 8 s (bands at 1 k-point) to 38 s (bands at 320 k-points) on 16 vCPUs (AMD EPYC), summing to 2.6 min.", "BoltzTraP2, band interpolation and Boltzmann transport (44 atoms, 8 bands, 496 irreducible k-points): 6 s on 4 vCPUs (AMD EPYC).", "Together these used 42 vCPU-minutes."]}}